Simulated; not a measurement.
{"fragment": "CH3C(CH)CH", "formula": "C4H5", "face": "W(110)", "about": "Part of a network of reactions for the thermal atomic layer deposition of W on itself. The slab was cut from the crystal at rev-vdW-DF2's lattice (a = 3.172 Å), and is 6.7 Å thick, with its lowest 50% of atoms held. In rev-vdW-DF2's tests of this slab with Cl, CO and an adatom, a finer k-mesh than the energies' moved an energy of adsorption by up to 0.04 eV (2.1%), a wider cell (where the site was the same) by 0.010 eV (0.5%), and more held layers by 0.02 eV (0.8%), where the percentages are of those energies' mean size.", "method": "Plane-wave PAW DFT. rev-vdW-DF2 made the structures and vibrations, from starts that learned potentials proposed, and r²SCAN+rVV10, optB88-vdW and RPBE are single points on those structures. optB88-vdW is close kin to rev-vdW-DF2, so their agreement shows little, and RPBE has no dispersion, so it binds large fragments too weakly. A star marks what is adsorbed. Each fragment is alone in its cell on a clean face, where a film that grows is crowded and rough. Energies are electronic, with no zero-point energy unless they say so. The slab is W64, with its lowest 32 atoms held, in a cell of 1.14 nm² by 25 Å, with a dipole correction. Its k-mesh is 3×3 for structures and 3×3 for energies, which are extrapolated from a Gaussian smearing of 0.2 eV. Each energy had a search for lower electronic states. rev-vdW-DF2's also tested for a magnet, and the other methods have spin only where it found one. Free molecules and solids were relaxed in rev-vdW-DF2 too, in cells and meshes of their own, and each method has one cutoff for them and the slab. Atoms count as bonded within 1.22 times the sum of their covalent radii plus 0.1 Å, and hollows of different stacking aren't told apart. Wavenumbers are with the slab held still, so by the reduced mass the stretch of a bond to one of its atoms is too low, by up to about half where that atom is much the lighter.", "search": "The learned potential PET-MAD relaxed 112 starts, which were made by docking it at random sites. It then tried 64 changes to the lowest. Another learned potential relaxed 144 more starts. DFT relaxed 4 of the proposed structures.", "known_errors": ["Against 9 binding energies of H, O and small molecules on Ru, Rh and Ir, derived from measurements, the mean absolute error was 0.33 eV (29% of the mean size) in rev-vdW-DF2, 0.49 (43%) in r²SCAN+rVV10, 0.33 (29%) in optB88-vdW and 0.29 (25%) in RPBE. In rev-vdW-DF2, all of them were too strong. RPBE's error is mostly that of NH₃ and two alkanes, which it binds too weakly or not at all. In rev-vdW-DF2, 7 differences between them of over 0.2 eV (0.61 on average) were 25% off, and 100% had the right sign. So rev-vdW-DF2 missed our pass mark (0.2 eV and 25%, with differences under 50% off and 85% right in sign). Trends between faces are barely tested. No measured case had a halogen, a precursor or a large ligand, or was on Mo or a compound.", "A random 75 early fragments were searched again, about three times as hard and from another seed. In rev-vdW-DF2 that found a state over 0.1 eV lower (3% of a mean formation energy) in 6 of them, by at most 0.8 eV. The larger ones among them had had about 50 to 65 starts on PET-MAD, where later ones have 112."], "first_starts_that_became_something_else_on_PET-MAD": {"cyclo[C(CH3)CHCH]*": 1}, "formation_energy_eV": {"reaction": "4 CH4(g) → CH3C(CH)CH* + 5.5 H2(g)", "rev-vdW-DF2": 1.86, "r²SCAN+rVV10": 2.03, "optB88-vdW": 1.97, "RPBE": 3.26, "range": "1.40 eV, 61% of their mean size (0.17 eV without RPBE)", "signs": "agree"}, "in_rev-vdW-DF2": {"bonded": "C to 3 W (×2); C to 1 W", "bonds_to_the_slab_Å": {"C1–W(s)": [2.15, 2.28, 2.67], "C3–W(s)": [2.3], "C4–W(s)": [2.19, 2.28, 2.31]}, "own_bonds_Å": {"C1–H2": 1.11, "C1–C3": 1.44, "C3–C4": 1.45, "C4–H5": 1.14, "C3–C6": 1.5, "C6–H7": 1.1, "C6–H8": 1.1, "C6–H9": 1.1}, "bader_charge_e": -1.32, "bader_charges_e": {"C1": -0.62, "H2": 0.01, "C3": -0.09, "C4": -0.69, "H5": -0.01, "C6": 0.03, "H7": 0.02, "H8": 0.02, "H9": 0.01}, "work_function_eV": {"clean": 5.02, "with_it": 4.53}, "d_band_centre_of_the_bonded_atoms_when_clean_eV": 0.0, "largest_move_of_a_slab_atom_Å": 0.1, "wavenumbers_cm-1": "106 128 176 225 293 352 371 498 541 605 739 765 839 974 996 1054 1107 1255 1300 1349 1424 1427 2572 2847 2930 2991 3023", "poses_and_their_eV_above_it_on_the_structures_mesh": [["C to 3 W (×2); C to 1 W", 0.0], ["C to 3 W (×3)", 0.07], ["C to 3 W (×2); C to 1 W", 0.18], ["C to 3 W; C to 1 W; C to 2 W", 0.25]], "structure_Å": "C1 0.00 0.00 1.66; H2 0.06 -0.93 2.27; C3 -0.89 0.99 2.22; C4 -1.00 2.26 1.53; H5 -1.77 2.90 2.06; C6 -1.67 0.73 3.49; H7 -1.85 -0.35 3.62; H8 -1.09 1.09 4.35; H9 -2.63 1.25 3.47; W(s) -0.53 -2.04 0.02; W(s) -1.51 0.55 0.05; W(s) 1.35 0.51 0.07; W(s) -2.43 3.18 0.02; W(s) 0.37 3.12 0.07"}, "run_times": ["a search for a fragment's poses with the learned potential PET-MAD (73 atoms): 321 s on 16 vCPUs (AMD EPYC).", "relaxations with a learned potential, and not DFT (73 atoms): 18 s on one shared H100.", "rev-vdW-DF2 relaxation of a slab, 5 runs (64 to 73 atoms): 78 to 519 s each on 16 vCPUs (AMD EPYC, Intel Xeon).", "rev-vdW-DF2 single point on a slab, with a search for lower electronic states, 4 runs (64 to 73 atoms): 122 to 336 s each on 16 vCPUs (AMD EPYC, Intel Xeon).", "r²SCAN+rVV10 single point on a slab, with a search for lower electronic states, 2 runs (64 to 73 atoms): 151 to 708 s each on 16 vCPUs (AMD EPYC, Intel Xeon).", "optB88-vdW single point on a slab, with a search for lower electronic states, 2 runs (64 to 73 atoms): 45 to 79 s each on 16 vCPUs (AMD EPYC).", "RPBE single point on a slab, with a search for lower electronic states, 2 runs (64 to 73 atoms): 29 to 95 s each on 16 vCPUs (AMD EPYC, Intel Xeon).", "rev-vdW-DF2 force constants of an adsorbate by finite differences in the DFT code, 2 runs (73 atoms): 1,244 to 1,299 s each on 16 vCPUs (Intel Xeon)."]}